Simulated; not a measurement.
{"film": "amorphous In–Ga–Zn oxide (In:Ga:Zn = 1:3:6)", "defect": "one added H", "method": "Plane-wave PAW DFT in VASP 6.6.1, with the potentials In_d, Ga_d_GW, Zn, O and H, at 450 eV, in a periodic amorphous cell of about 72 metal atoms, made self-consistent at the one k-point (¼, ¼, ¼). Each run begins with a rough one in PBEsol, which in a charged cell gives a BRMIX warning, as it starts from neutral atoms. Every run is a single point at a structure that r²SCAN relaxed in our DFT code, in a cell that a learned potential had quenched. A defect's structure is a minimum from a search about one site. It needn't be the lowest there, nor its charge the stable one. The cell has one defect for about 100 O, and a uniform background cancels any charge. Its O are matched to the perfect film's by the least movement, which also names any vacant site, and a distance from the defect is from the nearest of that site and its H. r²SCAN and LAK are meta-GGAs, and HSE06 is a screened hybrid. A quadrupole coupling, as NMR sees it, is C_Q = eQV_zz/h, where V_zz is the largest principal value in size of the electric field gradient at the nucleus, with the atoms at rest and no spin. η is that tensor's asymmetry, from 0 to 1, and near 1 the sign of C_Q means little. Q is 2.85783 for ²H, −25.58 for ¹⁷O, 772 for ¹¹⁵In, 107 for ⁷¹Ga and 122 for ⁶⁷Zn, in mb (Pyykkö, Mol. Phys. 116, 1328, 2018), the last good to 8%. The cores are frozen, so their polarisation is left out. The atoms described are any H, any hydroxyl's O, the nearest metal to any H on metal and, where electrons are trapped, the nearby metal or pair of metals whose spheres gain most s electrons in r²SCAN. Beside an H, those must also match the metals that hold the electrons in our DFT code. If that leaves no O or no metal, the most changed one is added, which is that within 4 Å whose 1s level the defect moves most, up or down. In, Ga and Zn count as bonded to O within 2.65, 2.35 and 2.5 Å, and to H within 2.45, 2.2 and 2.25, and H to O within 1.3.", "film's_making": "The film is modelled by 8 cubic, periodic and stoichiometric cells of 154 atoms, with no surface and no hydrogen of their own. A learned potential cooled each from a melt, at 10 K/ps from 1,900 to 700 K, at no pressure. r²SCAN relaxed the cells to zero pressure, though a cube keeps a shear stress of about 1 GPa, and aged them: it put a vacancy (neutral, and +2) or a proton at each O, or a hydride beside each metal atom, relaxed, undid that and relaxed again, and kept any form that was over 0.04 eV lower with no O–O or metal–metal bond. A wider search can still find lower ones. A sputtered or ALD film isn't made so, and its structure may differ.", "known_errors": "Against PySCF's r²SCAN with all electrons in 11 small molecules, the gradients at In, Ga and Zn were on average 10 to 12% too small with the usual potentials, and 2 to 4% with semicore ones, which free the next s and p shells. With either they were about 4% too small at O, and 3% too large at H. In four cells of amorphous InGaZnO₄, semicore potentials raised In's by 10%, Ga's by 9% and Zn's by 4%. No value here is corrected for that. In five defects' cells with the usual potentials, a cutoff of 600 eV or four k-points moved an element's in r²SCAN by under 1% on average. No larger cell was tried, and no second code has repeated a film.", "lab_check": "Against seven measured couplings of Zn, Ga and O in crystalline oxides and hydroxides, r²SCAN's median miss was 20%, which misses our bar of 15%, LAK's 20% and HSE06's 18%. r²SCAN's were 20 to 26% too small at three Ga, 43% at the one Zn, and up to 17% too large at three O. With semicore potentials, which we tried afterwards, its median miss was 18%. We found none at In or H, or in a film.", "series": "Quadrupole couplings: added H atoms in amorphous In–Ga–Zn oxide (In:Ga:Zn = 1:3:6)", "cell": {"name": "cell 1, site 88", "atoms_with_no_defect": "In7 Ga21 Zn42 O84", "side_Å": 12.53, "film's_density_g/cm³": 5.44}, "charge": "−1", "hydrogen_is": "a hydroxyl", "atoms_within_4_Å_of_the_defect_or_described_below,_by_their_numbers_in_this_cell,_xyz_in_Å": "H 154: 0.00 0.00 0.00; O 129: -0.12 -0.42 -0.88; O 91: -0.31 0.34 1.86; Zn 55: 0.10 -2.33 -0.59; Zn 44: -2.09 -0.13 -1.40; O 78: 2.42 0.80 -0.75; Ga 23: 1.99 -0.59 -1.89; Ga 26: -0.98 2.07 1.72; Zn 65: -1.13 -1.29 2.35; O 120: 2.02 -2.30 -1.18; Zn 35: 1.35 0.85 2.90; O 88: -1.14 3.13 0.25; O 128: 0.44 2.41 -2.34; O 122: -2.45 1.68 -1.85; O 99: -0.04 -3.38 0.98; O 137: 0.83 -0.37 -3.43; Ga 8: -1.18 2.96 -1.63; Zn 31: 2.23 2.56 -1.43; Zn 30: -3.44 -1.41 0.02; O 93: 0.57 2.80 2.50; O 117: -2.63 -2.26 1.66; O 70: -0.28 -3.20 -2.34; Zn 64: 3.83 0.93 0.56", "about_this_form": ["In r²SCAN this form's highest filled level lies over the conduction edge or within 0.3 eV of it, so in a larger cell the band may take its electrons.", "Its H is bonded as at charge +1, and metals nearby trap the two further electrons. Except in Ga-rich films with no In, such forms nearly always lie over their site's form at +1 in HSE06, even with the Fermi level at the conduction edge."], "nuclei": [{"nucleus": "²H of atom 154", "is": "a hydroxyl's H", "neighbours_(and_how_many_O_each_metal_has)": "nearest O at 0.979 and 1.92 Å; its O has Zn at 1.94 Å (4 O), Zn at 2.07 Å (3 O), Ga at 2.34 Å (5 O)", "C_Q_MHz": {"r²SCAN": 0.254, "LAK": 0.253, "HSE06": 0.255}, "η": {"r²SCAN": 0.05, "LAK": 0.05, "HSE06": 0.05}}, {"nucleus": "¹⁷O of atom 129", "is": "a hydroxyl's O", "neighbours_(and_how_many_O_each_metal_has)": "Zn at 1.94 Å (4 O), Zn at 2.07 Å (3 O), Ga at 2.34 Å (5 O); H at 0.979 Å", "from_the_defect_Å": 0.98, "in_the_perfect_film": "Zn at 1.83 Å (3 O), Zn at 1.90 Å (4 O), Zn at 1.96 Å (4 O)", "moved_from_there_Å": 1.6, "in_the_perfect_film_in_r²SCAN": {"C_Q_MHz": 4.37, "η": 0.77}, "C_Q_MHz": {"r²SCAN": -5.16, "LAK": -5.45, "HSE06": -5.32}, "η": {"r²SCAN": 0.51, "LAK": 0.47, "HSE06": 0.52}}, {"nucleus": "⁶⁷Zn of atom 30", "is": "a metal with a share of the trapped electrons", "neighbours": "O at 1.97, 1.98 and 2.02 Å; nearest metal Zn at 2.34 Å", "from_the_defect_Å": 3.72, "in_the_perfect_film": "O at 1.92, 1.96, 1.96 and 1.99 Å; nearest metal Zn at 2.79 Å", "moved_from_there_Å": 0.37, "s_electrons_gained_in_r²SCAN": 0.09, "in_the_perfect_film_in_r²SCAN": {"C_Q_MHz": 25.2, "η": 0.12}, "C_Q_MHz": {"r²SCAN": 10.9, "LAK": 11.4, "HSE06": 12.8}, "η": {"r²SCAN": 0.78, "LAK": 0.81, "HSE06": 0.82}}], "other_atoms_within_4_Å": {"columns": "the atom (and its neighbours), its distance from the defect in Å, C_Q in MHz in the perfect film in r²SCAN, the same here in r²SCAN, LAK and HSE06, and η here in r²SCAN", "rows": ["O 91 (GaZn2) 1.92 5.13 3.82 3.61 3.94 0.80", "Zn 55 (4 O) 2.40 24.6 -17.7 -18.0 -18.5 0.80", "Zn 44 (3 O) 2.52 55.8 -21.0 -21.6 -22.9 0.31", "O 78 (GaZn2) 2.66 -4.53 4.80 4.55 4.96 0.89", "Ga 23 (5 O, was 4 O) 2.81 12.9 -10.8 -11.0 -11.2 0.62", "Ga 26 (4 O) 2.86 22.4 18.4 18.3 19.1 0.59", "Zn 65 (3 O) 2.91 45.1 49.7 50.8 50.4 0.21", "O 120 (GaZn3) 3.28 2.65 2.51 2.36 2.62 0.87", "Zn 35 (5 O) 3.31 -21.2 -16.3 -16.6 -16.9 0.42", "O 88 (Ga2Zn) 3.34 4.89 4.77 4.44 4.94 0.62", "O 128 (Ga2Zn) 3.38 5.52 5.60 5.25 5.80 0.32", "O 122 (GaZn2) 3.50 5.63 4.96 4.67 5.22 0.41", "O 99 (Zn4) 3.52 1.65 2.12 2.10 2.10 0.55", "O 137 (InGa2) 3.55 5.37 6.27 5.89 6.49 0.04", "Ga 8 (4 O, was 5 O) 3.58 20.7 24.3 24.4 25.2 0.93", "Zn 31 (4 O) 3.69 19.3 17.2 17.3 17.4 0.96", "O 93 (GaZn3) 3.79 -2.06 -2.10 -2.03 -2.13 0.58", "O 117 (Zn4) 3.84 2.76 -2.13 -2.17 -2.24 0.77", "O 70 (InZn3) 3.98 -3.54 -3.51 -3.30 -3.75 0.13", "Zn 64 (5 O) 3.98 7.6 -10.4 -10.6 -10.6 0.83"]}, "run_times": ["r²SCAN ground state, with core levels and field gradients, in VASP, 2 runs (154 to 155 atoms): 414 to 466 s each on 16 vCPUs (AMD EPYC, Intel Xeon).", "LAK ground state, with core levels and field gradients, in VASP (155 atoms): 815 s on 16 vCPUs (AMD EPYC).", "HSE06 ground state, with core levels and field gradients, in VASP (155 atoms): 2,583 s on 16 vCPUs (Intel Xeon)."]}